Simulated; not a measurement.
{"step": "NH* + O* → OH* + N*", "face": "ZrSi₂(021)", "about": "Part of a network of reactions for the thermal atomic layer deposition of ZrSi2 on itself. The slab was cut from the crystal at rev-vdW-DF2's lattice (a = 3.698, b = 14.789, c = 3.674 Å), and is 8.9 Å thick, with its lowest 56% of atoms held and Si outermost. In rev-vdW-DF2 it had the lowest surface energy, by only 2.8%, of 36 endings of 9 low-index faces that aren't polar, each in its smallest cell, at chemical potentials midway between those of the film's equilibria with its two neighbouring solids. In rev-vdW-DF2's tests of this slab with Cl, CO and an adatom, a finer k-mesh than the energies' moved an energy of adsorption by up to 0.02 eV (1.3%), a wider cell (where the site was the same) by 0.03 eV (2.3%), and more held layers by 0.10 eV (7.1%), where the percentages are of those energies' mean size. By rev-vdW-DF2's static energies this ending would take up more Si even at the film's Si-poor limit, so a lone fragment here binds to a face that would probably be partly covered.", "method": "Plane-wave PAW DFT in our DFT code. rev-vdW-DF2 made the structures and vibrations, from starts that learned potentials proposed, and r²SCAN+rVV10, optB88-vdW and RPBE are single points on those structures. optB88-vdW is close kin to rev-vdW-DF2, so their agreement shows little, and RPBE has no dispersion, so it binds large fragments too weakly. A star marks what is adsorbed. Each fragment is alone in its cell on a clean face, where a film that grows is crowded and rough. Energies are electronic, with no zero-point energy unless they say so. The slab is Zr18Si36, with its lowest 30 atoms held, in a cell of 0.92 nm² by 22.5 Å, with a dipole correction. Its k-mesh is 2×2 shifted for structures and 3×3 for energies, which are extrapolated from a Gaussian smearing of 0.2 eV. Each energy had a search for lower electronic states. rev-vdW-DF2's also tested for a magnet, and the other methods have spin only where it found one. Wavenumbers are with the slab held still, so by the reduced mass the stretch of a bond to one of its atoms is too low, by up to about half where that atom is much the lighter. Reactants and products are each at their lowest found, and apart, from runs that aren't among those timed here. Atoms count as bonded within 1.22 times the sum of their covalent radii plus 0.1 Å, and hollows of different stacking aren't told apart.", "search": "The learned potential PET-MAD began 18 scans and 40 guesses with the bonds half made, and refined the lowest, which it also tried at 24 other places. Another learned potential climbed from 32 copies of the lowest tops. DFT tried 1 of the lowest paths, and a lower one may exist. Moves between sites and conformers are taken to be faster than the step. One calculator jumped between all these structures, which is the likely cause of any warning on its trajectory's energy.", "known_errors": ["Against 15 barriers of small molecules on Ru, Rh, Ir and NiAl, derived from measurements (three are those of functionals that match molecular beams, one of them RPBE), the mean absolute error was 0.41 eV (46% of the mean size) in rev-vdW-DF2, 0.50 (55%) in r²SCAN+rVV10, 0.35 (39%) in optB88-vdW and 0.16 (18%) in RPBE. On average rev-vdW-DF2 put the 7 from the gas 0.56 eV (77%) too low, the 5 splittings on the surface 0.29 eV (31%) too low and the 3 recombinations 0.28 eV (22%) too high. In rev-vdW-DF2, 29 differences between them of over 0.2 eV (0.87 on average) were 58% off, and 86% had the right sign. So rev-vdW-DF2 missed our pass mark (0.2 eV and 25%, with differences under 50% off and 85% right in sign). RPBE met it. Trends between faces are barely tested. No measured case had a halogen, a precursor or a large ligand, or was on Mo or a silicide.", "A random 162 steps were searched again on PET-MAD alone, about three times as hard and from another seed. In rev-vdW-DF2 its top was over 0.1 eV lower (about 14% of a typical barrier) in 24, and that much higher in 11. Only 10 of the lower ones were converged saddles that lead to the products, and those were at most 0.5 eV lower.", "As a test of the program alone, VASP made r²SCAN+rVV10 single points on the same structures for 1099 steps of smaller fragments without spin. Its barriers differed from our DFT code's by a mean 0.004 eV (0.6% of their mean size), and by at most 0.03."], "outcome": "The top is a saddle that was converged on DFT's forces, with a negative curvature along its mode. DFT relaxations from its two sides gave the structures before and after it. Those could stop at 0.05 eV/Å, so either may be a shelf and no true minimum.", "top_above_the_reactants_eV": {"rev-vdW-DF2": 1.21, "r²SCAN+rVV10": 1.19, "optB88-vdW": 1.28, "RPBE": 1.15, "range": "0.13 eV, 11% of their mean size (0.09 eV without RPBE)"}, "reaction_energy_eV": {"rev-vdW-DF2": 0.69, "r²SCAN+rVV10": 0.59, "optB88-vdW": 0.75, "RPBE": 0.6, "range": "0.16 eV, 24% of their mean size (0.16 eV without RPBE)", "signs": "agree"}, "rates": {"about": "By transition-state theory, at kT/h over the highest in free energy of the top and the two sides, with no tunnelling, diffusion or count of equivalent paths. Where two fragments meet, a constant is per site, and is to be multiplied by both coverages. The adsorbate's atoms vibrate harmonically on a rigid slab, with imaginary modes and those under 50 cm⁻¹ raised to that, which understates the entropy of what is loosely bound.", "°C": [200, 300, 400], "forward": {"rev-vdW-DF2_zero_point_change_to_the_top_eV": -0.12, "rev-vdW-DF2_prefactor_over_the_top_at_300_°C_per_s": "7.7e+12", "log10_rate_constant_per_s": {"rev-vdW-DF2": [1.3, 3.3, 4.8], "r²SCAN+rVV10": [1.5, 3.5, 4.9], "optB88-vdW": [0.5, 2.7, 4.2], "RPBE": [1.9, 3.9, 5.2], "range": [1.4, 1.2, 1.0], "range_without_RPBE": [1.0, 0.8, 0.7]}}, "backward": {"rev-vdW-DF2_zero_point_change_to_the_top_eV": -0.11, "rev-vdW-DF2_prefactor_over_the_top_at_300_°C_per_s": "3.4e+12", "log10_rate_constant_per_s": {"rev-vdW-DF2": [8.2, 8.9, 9.5], "r²SCAN+rVV10": [7.3, 8.2, 8.9], "optB88-vdW": [8.1, 8.8, 9.4], "RPBE": [7.9, 8.7, 9.3], "range": [0.9, 0.7, 0.6], "range_without_RPBE": [0.9, 0.7, 0.6]}}}, "in_rev-vdW-DF2": {"apart": {"NH*": "N to 1 Si and 2 Zr", "O*": "O to 1 Si and 2 Zr", "N*": "N to 2 Si and 2 Zr", "OH*": "O to 1 Si and 1 Zr"}, "along_the_path": {"before": {"eV_against_the_top_on_the_structures_mesh": -0.95, "parting_N1–H2_Å": 1.02, "forming_H2–O3_Å": 2.54, "bonded": "N to 1 Si and 2 Zr; O to 1 Si and 1 Zr"}, "top": {"eV_against_the_top_on_the_structures_mesh": 0.0, "parting_N1–H2_Å": 1.42, "forming_H2–O3_Å": 1.15, "bonded": "N to 1 Si and 2 Zr; H to 1 Zr; O to 1 Si and 1 Zr"}, "after": {"eV_against_the_top_on_the_structures_mesh": -0.12, "parting_N1–H2_Å": 2.15, "forming_H2–O3_Å": 0.99, "bonded": "N to 1 Si and 2 Zr; O to 1 Si and 1 Zr"}}, "at_the_top": {"bonds_to_the_slab_Å": {"N1–Si(s)": [1.74], "N1–Zr(s)": [2.19, 2.28], "H2–Zr(s)": [2.28], "O3–Si(s)": [1.69], "O3–Zr(s)": [2.29]}, "own_bonds_Å": {"H2–O3": 1.15}, "bader_charge_e": -2.62, "bader_charges_e": {"N1": -1.79, "H2": 0.57, "O3": -1.41}, "work_function_eV": {"clean": 4.95, "with_it": 4.99}, "d_band_centre_of_the_bonded_atoms_when_clean_eV": 1.31, "largest_move_of_a_slab_atom_Å": 0.23, "wavenumbers_cm-1": "989i 254 317 382 463 610 762 1154 1510", "structure_Å": "N1 0.00 0.00 0.38; H2 0.49 -1.26 0.83; O3 0.54 -2.39 0.66; Zr(s) 1.17 1.26 -0.97; Zr(s) -0.79 -1.61 -1.03; Si(s) -1.45 0.94 0.18; Si(s) 1.49 -3.15 -0.51"}}, "run_times": ["a search for a fragment's poses with the learned potential PET-MAD (56 atoms): 45 s on 16 vCPUs (Intel Xeon).", "a search for a step's saddles with the learned potential PET-MAD (57 atoms): 608 s on 16 vCPUs (AMD EPYC).", "rev-vdW-DF2 search for a saddle and its ends in our DFT code, with the learned potential PET-MAD choosing the steps (57 atoms): 168 s on 16 vCPUs (AMD EPYC).", "rev-vdW-DF2 relaxation of a slab in our DFT code (54 atoms): 18 s on 16 vCPUs (AMD EPYC).", "rev-vdW-DF2 single point on a slab in our DFT code, with a search for lower electronic states, 3 runs (54 to 57 atoms): 11 to 236 s each on 16 vCPUs (AMD EPYC, Intel Xeon).", "r²SCAN+rVV10 single point on a slab in our DFT code, with a search for lower electronic states, 2 runs (54 to 57 atoms): 40 to 61 s each on 16 vCPUs (AMD EPYC).", "optB88-vdW single point on a slab in our DFT code, with a search for lower electronic states, 2 runs (54 to 57 atoms): 29 to 50 s each on 16 vCPUs (Intel Xeon).", "RPBE single point on a slab in our DFT code, with a search for lower electronic states, 2 runs (54 to 57 atoms): 12 to 31 s each on 16 vCPUs (AMD EPYC, Intel Xeon).", "searches for saddles and their ends with a learned potential, and not DFT (57 atoms): 20 s on one shared H100.", "rev-vdW-DF2 force constants of an adsorbate by finite differences in our DFT code (57 atoms): 155 s on 16 vCPUs (AMD EPYC)."]}